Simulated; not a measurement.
{"series": "Wet etching by water, with 2 further water molecules: Ge(GeH₃)–GeH₃, with H or OH on the centre", "what_changes": "the number of OH groups on the centre", "about": "These values are gathered from the members' own records, and the series may have further members that aren't given here. A pair of members is compared in the methods that have both. The methods disagree on it if two put it in opposite orders, each by more than any stated margin, and it's otherwise too close to tell if one is within that margin. Signs are counted likewise. A percentage is null where the mean size is within the margin. Agreement between methods doesn't show that they're right.", "quantities": [{"quantity": "the free-energy barrier at 25 °C, in kJ/mol, as the largest rise from the separate reactants, their complex or an intermediate", "methods_and_checks": ["Each cluster is a free molecule, whose name gives the bond that breaks after a dash, or as atoms 1 and 2 of its SMILES, and one step's rate isn't a film's etch rate. The functionals' values are def2-TZVPD single points by PySCF 2.15.1, in SMD water unless another continuum is named, on B3LYP-D4's structures, which a learned potential proposed, and with B3LYP-D4's vibrations. Any CCSD(T) is Psi4 1.11's DLPNO, with MP2's correction to the basis limit and ωB97M-V's solvation. The separate reactants are the cluster alone, and the etchant with its waters, each at 1 mol/L but for water, which is pure. Every method's barrier is along the path whose top is the lowest found by ωB97M-V, though it may start from a minimum beside that path, and every method's highest free energy is on that same path, which needn't be the lowest by the other methods. These calculations missed their check against measurements. ωB97M-V's barriers are 13 kJ/mol (17%) off on average for molecules in water, and order 49 of 53 clearly different pairs rightly, but its differences are about as far off as the measured ones are large. Against films' etch rates it's 27 kJ/mol (30%) off for Si, Ge and their compounds, and 44 (54%) too low for metals' oxides. It orders only 24 of 35 clear pairs of films rightly, and wrongly makes nitride faster than silica in dilute HF, and Ge slower than Si in H₂O₂."], "members": [{"member": "GeH₂(GeH₃)–GeH₃", "note": "Direct.", "ωB97M-V": 175.5, "PBE0-D3(BJ)": 174.6, "r²SCAN-D4": 168.1, "LC-ωPBE-D3(BJ)": 191.8, "ωB97M-V in C-PCM": 194.2}, {"member": "Ge(GeH₃)(OH)₂–GeH₃", "note": "Direct.", "ωB97M-V": 147.6, "PBE0-D3(BJ)": 141.3, "r²SCAN-D4": 132.0, "LC-ωPBE-D3(BJ)": 162.2, "ωB97M-V in C-PCM": 149.4}], "agreement": {"margin": 4.0, "all methods": {"on_each_member's_sign": {"agree": 2, "disagree": 0}, "on_each_pair's_order": {"agree": 1, "disagree": 0}}, "PBE0-D3(BJ) against ωB97M-V": {"on_each_member's_sign": {"agree": 2, "disagree": 0}, "on_each_pair's_order": {"agree": 1, "disagree": 0}, "mean_difference": -3.6, "mean_absolute_difference_as_percent_of_the_mean_size": 2.2, "mean_absolute_difference_in_changes_between_members_as_percent_of_their_mean_size": 19.4}, "r²SCAN-D4 against ωB97M-V": {"on_each_member's_sign": {"agree": 2, "disagree": 0}, "on_each_pair's_order": {"agree": 1, "disagree": 0}, "mean_difference": -11.5, "mean_absolute_difference_as_percent_of_the_mean_size": 7.1, "mean_absolute_difference_in_changes_between_members_as_percent_of_their_mean_size": 29.4}, "LC-ωPBE-D3(BJ) against ωB97M-V": {"on_each_member's_sign": {"agree": 2, "disagree": 0}, "on_each_pair's_order": {"agree": 1, "disagree": 0}, "mean_difference": 15.5, "mean_absolute_difference_as_percent_of_the_mean_size": 9.6, "mean_absolute_difference_in_changes_between_members_as_percent_of_their_mean_size": 6.1}, "ωB97M-V in C-PCM against ωB97M-V": {"on_each_member's_sign": {"agree": 2, "disagree": 0}, "on_each_pair's_order": {"agree": 1, "disagree": 0}, "mean_difference": 10.2, "mean_absolute_difference_as_percent_of_the_mean_size": 6.3, "mean_absolute_difference_in_changes_between_members_as_percent_of_their_mean_size": 60.6}}}, {"quantity": "the path's highest free energy above the separate reactants at 25 °C, in kJ/mol", "methods_and_checks": ["Each cluster is a free molecule, whose name gives the bond that breaks after a dash, or as atoms 1 and 2 of its SMILES, and one step's rate isn't a film's etch rate. The functionals' values are def2-TZVPD single points by PySCF 2.15.1, in SMD water unless another continuum is named, on B3LYP-D4's structures, which a learned potential proposed, and with B3LYP-D4's vibrations. Any CCSD(T) is Psi4 1.11's DLPNO, with MP2's correction to the basis limit and ωB97M-V's solvation. The separate reactants are the cluster alone, and the etchant with its waters, each at 1 mol/L but for water, which is pure. Every method's barrier is along the path whose top is the lowest found by ωB97M-V, though it may start from a minimum beside that path, and every method's highest free energy is on that same path, which needn't be the lowest by the other methods. These calculations missed their check against measurements. ωB97M-V's barriers are 13 kJ/mol (17%) off on average for molecules in water, and order 49 of 53 clearly different pairs rightly, but its differences are about as far off as the measured ones are large. Against films' etch rates it's 27 kJ/mol (30%) off for Si, Ge and their compounds, and 44 (54%) too low for metals' oxides. It orders only 24 of 35 clear pairs of films rightly, and wrongly makes nitride faster than silica in dilute HF, and Ge slower than Si in H₂O₂."], "members": [{"member": "GeH₂(GeH₃)–GeH₃", "ωB97M-V": 175.5, "PBE0-D3(BJ)": 174.6, "r²SCAN-D4": 168.1, "LC-ωPBE-D3(BJ)": 191.8, "ωB97M-V in C-PCM": 194.2}, {"member": "Ge(GeH₃)(OH)₂–GeH₃", "ωB97M-V": 147.6, "PBE0-D3(BJ)": 141.3, "r²SCAN-D4": 132.0, "LC-ωPBE-D3(BJ)": 162.2, "ωB97M-V in C-PCM": 149.4}], "agreement": {"margin": 4.0, "all methods": {"on_each_member's_sign": {"agree": 2, "disagree": 0}, "on_each_pair's_order": {"agree": 1, "disagree": 0}}, "PBE0-D3(BJ) against ωB97M-V": {"on_each_member's_sign": {"agree": 2, "disagree": 0}, "on_each_pair's_order": {"agree": 1, "disagree": 0}, "mean_difference": -3.6, "mean_absolute_difference_as_percent_of_the_mean_size": 2.2, "mean_absolute_difference_in_changes_between_members_as_percent_of_their_mean_size": 19.4}, "r²SCAN-D4 against ωB97M-V": {"on_each_member's_sign": {"agree": 2, "disagree": 0}, "on_each_pair's_order": {"agree": 1, "disagree": 0}, "mean_difference": -11.5, "mean_absolute_difference_as_percent_of_the_mean_size": 7.1, "mean_absolute_difference_in_changes_between_members_as_percent_of_their_mean_size": 29.4}, "LC-ωPBE-D3(BJ) against ωB97M-V": {"on_each_member's_sign": {"agree": 2, "disagree": 0}, "on_each_pair's_order": {"agree": 1, "disagree": 0}, "mean_difference": 15.5, "mean_absolute_difference_as_percent_of_the_mean_size": 9.6, "mean_absolute_difference_in_changes_between_members_as_percent_of_their_mean_size": 6.1}, "ωB97M-V in C-PCM against ωB97M-V": {"on_each_member's_sign": {"agree": 2, "disagree": 0}, "on_each_pair's_order": {"agree": 1, "disagree": 0}, "mean_difference": 10.2, "mean_absolute_difference_as_percent_of_the_mean_size": 6.3, "mean_absolute_difference_in_changes_between_members_as_percent_of_their_mean_size": 60.6}}}, {"quantity": "the free energy of the whole reaction with the neutral reagent, between separate molecules with no explicit water at 25 °C, in kJ/mol", "methods_and_checks": ["Each cluster is a free molecule, whose name gives the bond that breaks after a dash, or as atoms 1 and 2 of its SMILES, and one step's rate isn't a film's etch rate. The functionals' values are def2-TZVPD single points by PySCF 2.15.1, in SMD water unless another continuum is named, on B3LYP-D4's structures, which a learned potential proposed, and with B3LYP-D4's vibrations. Any CCSD(T) is Psi4 1.11's DLPNO, with MP2's correction to the basis limit and ωB97M-V's solvation. The separate reactants are the cluster alone, and the etchant with its waters, each at 1 mol/L but for water, which is pure.", "Against eight measured equilibria, ωB97M-V's net reactions are 28 kJ/mol (109%) too favourable for the four in which HF replaces a borate's OH, and 6 (47%) off on average for the rest."], "members": [{"member": "GeH₂(GeH₃)–GeH₃", "ωB97M-V": 8.3, "PBE0-D3(BJ)": 20.3, "r²SCAN-D4": 10.3, "LC-ωPBE-D3(BJ)": 12.8, "CCSD(T)": 15.0, "ωB97M-V in C-PCM": 9.5}, {"member": "Ge(GeH₃)(OH)₂–GeH₃", "ωB97M-V": -26.6, "PBE0-D3(BJ)": -15.2, "r²SCAN-D4": -27.3, "LC-ωPBE-D3(BJ)": -22.6, "CCSD(T)": -22.3, "ωB97M-V in C-PCM": -28.3}], "agreement": {"margin": 4.0, "all methods": {"on_each_member's_sign": {"agree": 2, "disagree": 0}, "on_each_pair's_order": {"agree": 1, "disagree": 0}}, "PBE0-D3(BJ) against ωB97M-V": {"on_each_member's_sign": {"agree": 2, "disagree": 0}, "on_each_pair's_order": {"agree": 1, "disagree": 0}, "mean_difference": 11.7, "mean_absolute_difference_as_percent_of_the_mean_size": 67.0, "mean_absolute_difference_in_changes_between_members_as_percent_of_their_mean_size": 1.7}, "r²SCAN-D4 against ωB97M-V": {"on_each_member's_sign": {"agree": 2, "disagree": 0}, "on_each_pair's_order": {"agree": 1, "disagree": 0}, "mean_difference": 0.65, "mean_absolute_difference_as_percent_of_the_mean_size": 7.7, "mean_absolute_difference_in_changes_between_members_as_percent_of_their_mean_size": 7.7}, "LC-ωPBE-D3(BJ) against ωB97M-V": {"on_each_member's_sign": {"agree": 2, "disagree": 0}, "on_each_pair's_order": {"agree": 1, "disagree": 0}, "mean_difference": 4.25, "mean_absolute_difference_as_percent_of_the_mean_size": 24.4, "mean_absolute_difference_in_changes_between_members_as_percent_of_their_mean_size": 1.4}, "CCSD(T) against ωB97M-V": {"on_each_member's_sign": {"agree": 2, "disagree": 0}, "on_each_pair's_order": {"agree": 1, "disagree": 0}, "mean_difference": 5.5, "mean_absolute_difference_as_percent_of_the_mean_size": 31.5, "mean_absolute_difference_in_changes_between_members_as_percent_of_their_mean_size": 6.9}, "ωB97M-V in C-PCM against ωB97M-V": {"on_each_member's_sign": {"agree": 2, "disagree": 0}, "on_each_pair's_order": {"agree": 1, "disagree": 0}, "mean_difference": -0.25, "mean_absolute_difference_as_percent_of_the_mean_size": 8.3, "mean_absolute_difference_in_changes_between_members_as_percent_of_their_mean_size": 8.3}}}]}